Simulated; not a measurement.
{"formula": "Cu", "space_group": "Im-3m", "property": "plasma frequency and Fermi velocity", "method": {"name": "r²SCAN", "program": "The DFT code and BoltzTraP2 26.3.1", "known_error": "In our tests on 28 metals, its plasma frequencies missed the measured ones by 13% in the median and were mostly too high, most of all in the magnets Fe and FeSn, at 1.7 and 2.6 times the measured."}, "notes": ["BoltzTraP2 interpolated the bands from 560 irreducible k-points. The sums over the Fermi surface are at 300 K, without spin–orbit coupling. The plasma frequency is Drude's, unscreened. All electrons are taken to have one mean free path λ, which isn't calculated. Correlations that make electrons heavier are left out."], "caution": "The crystal's structure or ground state is in some doubt; see the notes after the results.", "values": {"plasma_frequency_eV": 9.33, "rms_fermi_velocity_1e5_m_per_s": 11.3, "resistivity_times_mean_free_path_1e-16_ohm_m2": 6.4}, "measured": ["Measured on Cu (Fm-3m): plasma energy 9.3 eV (bulk).", "Measured on Cu (phase not stated): plasma energy 8.8 eV (Drude model parameter)."], "structure": {"cell": {"a": 2.842}, "sites": [["Cu", "2a", 0, 0, 0]], "relaxed_in": "r²SCAN", "starting_structure": "a calculated one from the Open Quantum Materials Database"}, "ground_state": {"method": "r²SCAN", "program": "dft", "energy_above_hull_meV_per_atom": 35, "magnetic_order": "none"}, "notes_on_the_results": {"notes": ["On their own k-mesh, these sums have 0.30 states per eV and atom at the Fermi level.", "The remaining notes are on the crystal's structure and ground state.", "Another structure of this formula, a measured one (COD 9013014) in space group Fm-3m, lies 35 meV per atom below the crystal."]}, "run_times": {"this_property": ["r²SCAN single point with band energies, 3 runs (1 atom, 16×16×16 k-mesh): from 7 s (bands at 220 k-points) to 15 s (bands at 320 k-points) on 4 vCPUs (Intel Xeon), summing to 29 s.", "BoltzTraP2, band interpolation and Boltzmann transport, 2 runs (1 atom, 1 band): 7 s (220 irreducible k-points) and 9 s (560 irreducible k-points) on 4 vCPUs (AMD EPYC).", "Together these used 3.0 vCPU-minutes."]}}